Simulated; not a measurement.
{"title": "SiH₄(g) → SiH₃* + H*, at the two atoms of one dimer (bare Si and bare Sn) on Si(001)-2×1", "sort": "dissociative adsorption", "process": "epitaxy on Si from the vapour, or its doping, pretreatment or contamination", "equation": "SiH₄(g) → SiH₃* + H*", "surface": "Si(001)-2×1: rows of dimers, eight to a cell. It is clean. The site is the two atoms of one dimer (Si and Sn), which are bare. In the equation, * marks a group on the surface.", "molecules": ["silane"], "series": [{"series": "dissociative adsorption, as the site's atoms change (reaction: SiH₄(g) → SiH₃* + H*; crystal: Si; face: (001)-2×1; cover of the other sites: none; site: the two atoms of one dimer)", "what_changes": "the site's atoms", "here": "at the two atoms of one dimer (bare Si and bare Sn)"}, {"series": "dissociative adsorption, as the reaction changes (crystal: Si; face: (001)-2×1; cover of the other sites: none; at the two atoms of one dimer (bare Si and bare Sn))", "what_changes": "the reaction", "here": "SiH₄(g) → SiH₃* + H*"}], "method": {"slab": "The slab has 7 atomic layers, and was built at the bulk's r²SCAN+rVV10 lattice constants. Its lowest two layers are held, as is the underside's ending of H. The top's reconstruction and cover were chosen, and weren't tested against others. For this record DFT relaxed all but the 64 held atoms of the slab's 144 (SnSi₁₁₁H₃₂), in a periodic cell of 15.37 by 15.37 Å at 90° (2.36 nm²) that is 25 Å high.", "dft": "Plane-wave PAW DFT in our DFT code, with a cutoff of 510 eV (around which the plane waves fade out), the single k-point (0.25, 0.25), Gaussian smearing of 0.02 eV and a dipole correction. Each gas is one molecule in a box, at the same cutoff. Structures were converged on r²SCAN+rVV10's own forces, to 0.03 eV/Å unless a doubt says otherwise, by our optimiser, in which a learned potential only chooses the next point. Each energy is then a single point with a search for lower electronic states, magnetic ones included. The values in HSE06-D3(BJ), rev-vdW-DF2 and RPBE are such single points on r²SCAN+rVV10's structures, and not those methods' own minima or saddles. RPBE has no dispersion term, so can put a state that dispersion binds, as it does a large adsorbed molecule, far too high.", "search": "Paths were searched with the potential PET-MAD (PET-MAD-S 1.6, learned from r²SCAN without spin), with D3(BJ) added. From 2 choices of reacting atoms it relaxed 620 poses with the bonds half made, tried to climb from 74 of them to saddles, and drove the bonds from 108 other starts, and found 139 paths, repeats included. The choices were of these sorts: SiH₃ goes to the Si atom and H to the Sn atom; SiH₃ goes to the Sn atom and H to the Si atom. Some of those tries were on this slab with its other bare atoms of group IV capped by H, since the potential can let them catch the fragments. A saddle from there was only a first guess on the bare slab. One of the lowest paths was then tried in DFT. A path, or another reaction altogether, may exist.", "zero_point_terms": "They are harmonic, from the vibrations of 11 atoms at and around the reacting bonds, with all the others held. Each is for r²SCAN+rVV10's own states, and needn't suit a method whose value is between others.", "warnings": "The optimiser's points go through the program's interface for dynamics, which can warn of a trajectory's energy whenever the search jumps to an unrelated structure. A real change of electronic state at a given structure shows against its single point, and is then listed as a doubt."}, "known_errors": ["This sort of step missed our check against measurements. Against 3 measured activation energies of hydrides' and HCl's sticking on Si(001) and Ge(001), with zero-point terms added and the lowest of our mechanisms for each, r²SCAN+rVV10 was off by 0.33 eV on average (98% of their mean size), and too low in each. On the same structures the error was 0.26 eV (77%) in HSE06-D3(BJ), 0.21 eV (62%) in rev-vdW-DF2, 0.19 eV (57%) in RPBE. An apparent activation energy of sticking is only a rough measure of the saddle's energy from the gas.", "In 94 random steps of this kind, a second search with two to four times the tries found a path more than 0.1 eV lower, or one with no barrier, in 6, where barriers averaged 1.0 eV. Six slower ones hadn't ended, and neither search can find a mechanism that wasn't among its routes.", "On our structures, mostly of non-metals, VASP's single points repeated 133 of r²SCAN+rVV10's barriers to 0.008 eV on average (1% of their mean size), and 159 reaction energies to 0.012 eV (1%). A finer k-mesh moved such values by under 0.01 eV on average (under 1%), and by 0.17 eV at most.", "Energies are electronic ones, extrapolated to no smearing, with no zero-point, thermal or entropy terms and no spin–orbit coupling. They hold for this slab and coverage, and the slab's size wasn't varied for this case."], "doubts": ["Some of these results are doubtful; see the notes after them."], "reacting_bonds": {"where_the_product's_search_began": "SiH₃ goes to the Sn atom and H to the Si atom", "bonds_to_form": ["Si145–Sn12", "H146–Si11"], "bonds_to_break": ["Si145–H146"]}, "outcome": "No path for this step was found, so the barrier is unknown. One search ended thus: “The path has a hump, at which no saddle was found.” The product is the lowest that a separate search with the potential found, relaxed by DFT.", "values": [{"quantity": "barrier", "definition": "No path was found.", "eV": null}, {"quantity": "adsorption energy", "definition": "The energy of the adsorbed complex less that of the reactants apart. It's negative where the gas binds, before it reacts. Only places near the reacting sites were searched.", "eV": {"r²SCAN+rVV10": -0.47, "HSE06-D3(BJ)": -0.53, "rev-vdW-DF2": -0.4, "RPBE": -0.02}, "agreement": "The slab's 3 methods with dispersion agree on the sign, and span 0.13 eV, or 28% of r²SCAN+rVV10's value.", "zero_point_term_to_add_eV": {"r²SCAN+rVV10": 0.04}}, {"quantity": "reaction energy", "definition": "The energy of the surface after the step less that of the reactants apart. It's negative where the step releases energy. The surface after is the lowest of 2 relaxed forms.", "eV": {"r²SCAN+rVV10": -1.64, "HSE06-D3(BJ)": -1.69, "rev-vdW-DF2": -1.35, "RPBE": -1.04}, "agreement": "The slab's 3 methods with dispersion agree on the sign, and span 0.34 eV, or 21% of r²SCAN+rVV10's value. RPBE, without dispersion, has the same sign as r²SCAN+rVV10.", "zero_point_term_to_add_eV": {"r²SCAN+rVV10": 0.05}}], "notes": ["HSE06-D3(BJ)'s values are less sure, since the program warned of the surface before the step, the adsorbed complex and the surface after the step (dispersion reference change)."], "states": {"about": "All of these are r²SCAN+rVV10's, unless a key names another method. An atom's number is its place in the cell, and a bonded neighbour is any atom within about 1.3 times the sum of the covalent radii, which at a saddle can be a mere contact. Energies count from the surface before the step, with any arriving gas far away. Stiff vibrations are the harmonic ones above 1300 cm⁻¹, of the atoms around the reacting bonds alone. Bader's charges are left out where their basins were doubtful, and on a slab with covalent bonds between like atoms, where their signs can mislead. Löwdin's are on another scale, and are too positive by the electrons that their orbitals miss, as their mean shows. A slab's gap and edges are those of the whole thin slab at its k-points, surface states and underside included, so they aren't the material's own. Those points omit Γ, so they can overstate even the slab's gap, and serve only to compare states. Where a molecule has no bound empty level, its LUMO is a state of its box. The dipole is the whole cell's, and is positive where its positive end is on top.", "in_order": [{"state": "the surface before the step", "is": "a minimum", "bonded_neighbours_Å": {"Si11": "Si23 2.32, Si27 2.32, Sn12 2.68", "Sn12": "Si24 2.68, Si28 2.68, Si11 2.68"}, "loewdin_charges_e": {"Si11": 0.2, "Sn12": 0.04, "mean of all atoms": 0.04}, "gap_eV": {"r²SCAN+rVV10": 0.61, "HSE06-D3(BJ)": 0.98}, "band_edges_from_the_vacuum_eV": {"r²SCAN+rVV10": {"highest_filled": -5.31, "lowest_empty": -4.7}, "HSE06-D3(BJ)": {"highest_filled": -5.47, "lowest_empty": -4.48}}, "dipole_e_Å": -0.27}, {"state": "the arriving gas", "is": "a molecule of SiH₄", "lengths_Å": {"Si145–H146": 1.48}, "stiff_vibrations_per_cm": [2237, 2242, 2243, 2244], "bonded_neighbours_Å": {"Si145": "H148 1.48, H147 1.48, H146 1.48, H149 1.48", "H146": "Si145 1.48"}, "loewdin_charges_e": {"Si145": 0.56, "H146": -0.08, "mean of all atoms": 0.05}, "homo_lumo_gap_eV": {"r²SCAN+rVV10": 8.81, "HSE06-D3(BJ)": 9.0}}, {"state": "the adsorbed complex", "is": "a minimum off the path, the lowest that was found with the gas whole, which may lie at another site", "energy_eV": -0.47, "lengths_Å": {"Si145–H146": 1.56, "H146–Si11": 1.77, "Si145–Si11": 3.0}, "stiff_vibrations_per_cm": [1829, 2241, 2277, 2293], "bonded_neighbours_Å": {"Si11": "H146 1.77, Si23 2.34, Si27 2.34, Sn12 2.72", "Si145": "H149 1.47, H148 1.47, H147 1.48, H146 1.56", "H146": "Si145 1.56, Si11 1.77"}, "loewdin_charges_e": {"Si11": 0.17, "Si145": 0.66, "H146": -0.07, "mean of all atoms": 0.04}, "gap_eV": {"r²SCAN+rVV10": 0.64, "HSE06-D3(BJ)": 1.02}, "dipole_e_Å": 0.13}, {"state": "the surface after the step", "is": "a minimum", "energy_eV": -1.64, "lengths_Å": {"Si145–Sn12": 2.57, "H146–Si11": 1.49, "Si145–H146": 4.69}, "stiff_vibrations_per_cm": [2164, 2200, 2222, 2231], "bonded_neighbours_Å": {"Si11": "H146 1.49, Si27 2.36, Si23 2.36, Sn12 2.63", "Sn12": "Si145 2.57, Si28 2.59, Si24 2.59, Si11 2.63", "Si145": "H147 1.48, H149 1.48, H148 1.49, Sn12 2.57", "H146": "Si11 1.49"}, "loewdin_charges_e": {"Si11": 0.12, "Sn12": 0.19, "Si145": 0.39, "H146": -0.04, "mean of all atoms": 0.04}, "gap_eV": {"r²SCAN+rVV10": 0.64, "HSE06-D3(BJ)": 1.02}, "band_edges_from_the_vacuum_eV": {"r²SCAN+rVV10": {"highest_filled": -5.24, "lowest_empty": -4.6}, "HSE06-D3(BJ)": {"highest_filled": -5.41, "lowest_empty": -4.39}}, "dipole_e_Å": -0.16}]}, "structures": {"about": "Positions in Å of the reacting groups and the atoms that hold them, with the vacuum along +z. The slab is periodic in its plane, so two bonded atoms may be printed a cell apart. The minima and saddles are r²SCAN+rVV10's.", "the surface before the step": "Si11 8.55 7.69 14.63; Sn12 11.02 7.69 15.68; Si23 7.76 5.67 13.80; Si24 11.46 5.83 13.81; Si27 7.76 9.70 13.80; Si28 11.46 9.55 13.81", "the surface after the step": "Si11 8.15 7.69 15.03; Sn12 10.76 7.69 15.29; Si23 7.79 5.71 13.80; Si24 11.44 5.72 13.74; Si27 7.79 9.67 13.80; Si28 11.44 9.65 13.74; Si145 12.04 7.69 17.52; H146 7.50 7.69 16.37; H147 11.62 6.54 18.35; H148 13.49 7.58 17.21; H149 11.79 8.96 18.24"}, "notes_on_the_results": {"doubts": ["One of the potential's lowest adsorbed complexes reacted as DFT relaxed it, by this step or another, so there may be a way with no barrier, or a deeper well before the saddle."]}, "run_times": ["relaxations with the learned potential PET-MAD and D3(BJ) (144 atoms): 56 s on 8 vCPUs (AMD EPYC).", "r²SCAN+rVV10 relaxation in our DFT code, with the learned potential PET-MAD choosing the steps, 10 runs (144 to 149 atoms): 70 to 365 s each on 16 vCPUs (AMD EPYC, Intel Xeon).", "r²SCAN+rVV10 single point in our DFT code, with a search for lower electronic states, 10 runs (144 to 149 atoms): 176 to 256 s each on 16 vCPUs (AMD EPYC, Intel Xeon).", "search for the step's paths with the learned potential PET-MAD and D3(BJ), 4 runs (149 to 163 atoms): 2,476 to 9,078 s each on 16 vCPUs (AMD EPYC).", "r²SCAN+rVV10 relaxation of a molecule in our DFT code, with the learned potential PET-MAD choosing the steps (5 atoms): 19 s on 8 vCPUs (AMD EPYC).", "r²SCAN+rVV10 single point of a molecule in our DFT code, with a search for lower electronic states (5 atoms): 20 s on 8 vCPUs (AMD EPYC).", "r²SCAN+rVV10 search for saddles and their ends in our DFT code, with the learned potential PET-MAD choosing the steps, 2 runs (149 atoms): 2,240 to 12,528 s each on 16 vCPUs (AMD EPYC).", "search for the lowest product with the learned potential PET-MAD and D3(BJ) (149 atoms): 588 s on 16 vCPUs (AMD EPYC).", "rev-vdW-DF2 single point of a molecule in our DFT code, with a search for lower electronic states (5 atoms): 10 s on 8 vCPUs (AMD EPYC).", "RPBE single point of a molecule in our DFT code, with a search for lower electronic states (5 atoms): 6 s on 8 vCPUs (AMD EPYC).", "HSE06-D3(BJ) single point of a molecule in our DFT code, with a search for lower electronic states (5 atoms): 15 s on 8 vCPUs (AMD EPYC).", "rev-vdW-DF2 single point in our DFT code, with a search for lower electronic states, 4 runs (144 to 149 atoms): 97 to 138 s each on 16 vCPUs (AMD EPYC).", "RPBE single point in our DFT code, with a search for lower electronic states, 4 runs (144 to 149 atoms): 67 to 79 s each on 16 vCPUs (AMD EPYC, Intel Xeon).", "HSE06-D3(BJ) single point in our DFT code, with a search for lower electronic states, 4 runs (144 to 149 atoms): 20 to 24 s each on one H200.", "r²SCAN+rVV10 force constants by finite differences in our DFT code, 4 runs (144 to 149 atoms): 613 to 1,626 s each on 16 vCPUs (AMD EPYC, Intel Xeon).", "r²SCAN+rVV10 force constants by finite differences in our DFT code (5 atoms): 48 s on 8 vCPUs (AMD EPYC)."]}